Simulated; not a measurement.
{"formula": "Lu2O3", "space_group": "P-3m1", "property": "spin–orbit splittings at the band edges", "method": {"name": "r²SCAN with spin–orbit coupling", "program": "dft", "known_error": "In our tests on 11 semiconductors with no atom heavier than tellurium, r²SCAN's split-off energies were typically 5% under the measured ones (in Carrier and Wei, arXiv:cond-mat/0403409), while its gaps are usually too narrow, and its spin splittings have had only one test against measurement (Sakano et al., arXiv:1205.3005)."}, "notes": ["The bands, and so the gap, were made self-consistent with spin–orbit coupling, with no atom moved.", "The crystal has an inversion, which with time reversal keeps every level twofold, so no band's spins are split.", "r²SCAN puts lutetium's filled 4f level too high, so it may form the valence top here or mix into it, where a real crystal's doesn't.", "The remaining notes are on the crystal's structure and ground state.", "The gap in r²SCAN is typically 20 to 30% too narrow, by our tests."], "caution": "The crystal's structure or ground state is in some doubt; see the notes after the results.", "structure": {"cell": {"a": 3.566, "c": 5.756}, "sites": [["Lu", "2d", "1/3", "2/3", 0.2494], ["O", "1a", 0, 0, 0], ["O", "2d", "1/3", "2/3", 0.6461]], "relaxed_in": "r²SCAN", "starting_structure": "a calculated one from the Materials Project"}, "values": {"r²SCAN_gap_without_the_coupling_eV": 4.52, "r²SCAN_gap_with_the_coupling_eV": 4.45, "valence_top_at": "Γ", "conduction_bottom_at": "Γ", "valence_spin_splitting_meV": 0, "valence_spin_splitting_coefficient_α_eV_Å": 0, "conduction_spin_splitting_meV": 0, "conduction_spin_splitting_coefficient_α_eV_Å": 0}, "measured": ["Measured on Lu2O3 (cubic, Ia-3): band gap 5.8 eV.", "Measured on Lu2O3 (Ia-3): band gap 5.5 eV (optical edge)."], "ground_state": {"method": "r²SCAN", "program": "dft", "energy_above_hull_meV_per_atom": 81, "magnetic_order": "none"}, "notes_on_the_results": {"notes": ["Without the coupling, neither edge is a threefold level that lies clear of the other bands, so no split-off energy is given.", "The remaining notes are on the crystal's structure and ground state.", "The crystal lies 81 meV per atom above another structure of this formula, a measured one (COD 1537844) in space group Ia-3."]}, "run_times": {"this_property": ["r²SCAN+SOC single point with band energies (5 atoms, 196 k-points, with a search for the band edges over many further k-points): 6 s on 16 vCPUs (AMD EPYC)."]}}